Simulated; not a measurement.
{"formula": "Ca3Pd3Zn2", "space_group": "Cmcm", "property": "relaxed structure and formation energy", "method": {"name": "r²SCAN", "program": "dft", "known_error": "On alloys and other crystals with few anions or none in our tests, it missed measured formation enthalpies by 0.05 eV per atom and volumes by 1.5% on average. Its competing phases and elements may have used any of our builds. Put on one zero, their energies agreed within 0.13 meV per atom in nine of ten, but about one magnetic run in fifty ended in another state."}, "notes": ["A learned potential took the relaxation's first steps, and DFT finished it. No distortion of lower symmetry was looked for, except any that an order of spins or orbitals brings, so the crystal may be unstable against one.", "The hull is built from a list of measured and predicted phases of these elements, in the same method. Most of those were relaxed by a learned potential and then loosely by DFT, which in a few left the potential's cell as it was.", "In our tests the cohesive energies of 22 transition metals missed by 0.4 eV per atom on average, and a compound carries its elements' errors in proportion.", "The states at the Fermi level are averaged over about 0.1 eV.", "A label such as Ca1 counts that element's sites, in the structure's order.", "The formation energy is relative to fcc Ca, fcc Pd (ferromagnetic in r²SCAN, unlike the real metal; the moments lower that metal by about 10 meV per Pd atom) and hcp Zn.", "Our list of phases has no other structure of this formula, so none was compared."], "structure": {"cell": {"a": 4.309, "b": 10.916, "c": 14.331}, "sites": [["Ca", "4c", 0, 0.138, 0.25], ["Ca", "8f", 0, 0.4203, 0.1086], ["Pd", "4c", 0, 0.8345, 0.25], ["Pd", "8f", 0, 0.1144, 0.04], ["Zn", "8f", 0, 0.2818, 0.5915]], "relaxed_in": "r²SCAN", "before_relaxation": {"source": "a calculated one from the Alexandria database", "space_group": "Cmcm", "cell": {"a": 4.33, "b": 11.025, "c": 14.471}, "sites": [["Ca", "4c", 0, 0.1402, 0.25], ["Ca", "8f", 0, 0.422, 0.1087], ["Pd", "4c", 0, 0.8395, 0.25], ["Pd", "8f", 0, 0.1132, 0.0415], ["Zn", "8f", 0, 0.2801, 0.5919]]}}, "values": {"formation_energy_eV_per_atom": -0.643, "energy_above_hull_meV_per_atom": 36, "cohesive_energy_eV_per_atom": 3.33, "band_gap_eV": 0.0, "states_at_fermi_level_per_eV_per_atom": 0.36, "unenhanced_sommerfeld_coefficient_mJ_per_K2_per_mol_of_atoms": 0.86, "density_g_per_cm3": 5.62, "volume_Å3_per_atom": 21.06, "magnetic_order": "none", "dimensions_of_bonding": 3, "is_polar": false, "nearest_neighbours_Å": {"Pd–Zn": 2.54, "Ca–Pd": 3.02}, "neighbours": {"Ca1": "5 Pd (2 at 3.02, 2 at 3.04 and 1 at 3.31 Å), 4 Zn at 3.25 Å and 6 Ca (2 at 3.69 and 4 at 3.79 Å)", "Ca2": "7 Pd at 3.05 to 3.48 Å, 4 Zn (2 at 3.09, 1 at 3.24 and 1 at 3.26 Å) and 4 Ca (1 at 3.56, 1 at 3.69 and 2 at 3.79 Å)", "Pd1": "2 Zn at 2.60 Å (122° apart) and 7 Ca (2 at 3.04, 4 at 3.10 and 1 at 3.31 Å)", "Pd2": "3 Zn (2 at 2.54 and 1 at 2.62 Å), 1 Pd at 2.75 Å and 5 Ca (1 at 3.02, 2 at 3.05 and 2 at 3.18 Å)", "Zn": "4 Pd (2 at 2.54, 1 at 2.60 and 1 at 2.62 Å) and 6 Ca at 3.09 to 3.26 Å"}, "shortest_distances_of_other_pairs_Å": {"Zn–Zn": 3.46}, "lowest_mixture_of_other_formulas": [{"formula": "Ca2Pd2Zn", "space_group": "Immm", "share_of_atoms": 0.625, "formation_energy_eV_per_atom": -0.701, "structure_is_by_analogy": true}, {"formula": "CaPdZn", "space_group": "Pnma", "share_of_atoms": 0.375, "formation_energy_eV_per_atom": -0.642, "structure_is_from": "the Materials Project"}], "energy_above_that_mixture_meV_per_atom": 36}, "notes_on_the_results": {"notes": ["No lower state came from starting with parallel spins."]}, "run_times": {"relaxation_and_ground_state": ["The learned potential PET-MAD, first guess at the structure, which DFT may not use (16 atoms): 18 s on 4 vCPUs (AMD EPYC).", "r²SCAN single point, 2 runs (16 atoms): 18 s (40 k-points, spin-polarised) and 21 s (120 k-points, light settings) on 4 vCPUs.", "r²SCAN single point, 3 runs (16 atoms): from 10 s to 24 s (both of those: 120 k-points, spin-polarised, light settings) on 16 vCPUs, summing to 57 s.", "r²SCAN relaxation (16 atoms, 120 k-points, 5 steps): 19 s on 16 vCPUs (Intel Xeon).", "r²SCAN single point with band energies (16 atoms, 180 k-points, bands at 150 k-points): 34 s on 16 vCPUs (Intel Xeon).", "Together these used 33 vCPU-minutes."]}}